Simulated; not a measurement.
{"formula": "Ba2AlMoO6", "space_group": "C2/m", "property": "altermagnetism and spin splitting", "method": {"name": "r²SCAN+U (U = 2.7 eV on Mo)", "program": "dft", "known_error": "Its classing of a given order agreed with a second analysis for all 137 antiferromagnets in our tests, so it is as sure as the calculated order and structure."}, "notes": ["These values belong to the calculated collinear order, which may well not be the real one, and another order would have others.", "The remaining notes are on the crystal's structure and ground state.", "The gap in r²SCAN+U may be too narrow, but a U on Mo or W can also open a gap in a crystal that is really a metal.", "r²SCAN+U can choose the wrong magnetic order, or give one to a crystal that really has none.", "A U can give moments to a compound with one d electron that really has none, as it does the metal SrVO₃, and VO₂, whose ions really pair.", "With a U, an order of the d orbitals can distort a crystal far more than it really does."], "values": {"is_altermagnet": false, "largest_spin_moment_within_a_sphere_μB": 0.56}, "structure": {"cell": {"a": 10, "b": 5.674, "c": 9.868, "beta": 107.46}, "sites": [["Ba", "4i", 0.1273, 0, 0.382], ["Ba", "4i", 0.2845, 0, 0.8501], ["Al", "4i", 0.3917, 0, 0.2116], ["Mo", "2a", 0, 0, 0], ["Mo", "2d", 0, 0.5, 0.5], ["O", "4i", 0.205, 0, 0.1128], ["O", "4i", 0.3715, 0, 0.6073], ["O", "8j", 0.0402, 0.2552, 0.8808], ["O", "8j", 0.1157, 0.2766, 0.6458]], "relaxed_in": "r²SCAN+U (U = 2.7 eV on Mo)", "starting_structure": "a calculated one from the Alexandria database"}, "ground_state": {"method": "r²SCAN+U", "program": "dft", "energy_above_hull_meV_per_atom": 70, "magnetic_order": "antiferromagnetic"}, "notes_on_the_results": {"notes": ["In the calculated order, spins are opposed in all of the Mo1–Mo1 pairs at 5.67 Å and in all of the Mo2–Mo2 pairs at 5.67 Å. An element's sites are numbered as they come in the structure. The real crystal's pattern can be another.", "It isn't an altermagnet, since a translation takes one spin's atoms to the other's, which makes the two spins' bands the same at every k-point. None of the orders that were searched is one.", "The remaining notes are on the crystal's structure and ground state.", "The crystal's relaxation began in space group R-3m with 20 atoms in the primitive cell, and didn't keep that symmetry."]}}